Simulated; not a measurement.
{"fragment": "O", "formula": "O", "covered_by": "acac*, 4 in the cell, or 2.5 a nm²", "abbreviations": {"acac": "acetylacetonate, C5H7O2"}, "face": "Ru(0001)", "about": "Part of a network of reactions for the thermal atomic layer deposition of Ru on itself. The slab was cut from the crystal at rev-vdW-DF2's lattice (a = 2.711, c = 4.276 Å), and is 6.4 Å thick, with its lowest 50% of atoms held. In rev-vdW-DF2's tests of this slab with Cl, CO and an adatom, a finer k-mesh than the energies' moved an energy of adsorption by up to 0.01 eV (0.5%), a wider cell (where the site was the same) by 0.01 eV (0.6%), and more held layers by 0.07 eV (3.3%), where the percentages are of those energies' mean size.", "method": "Plane-wave PAW DFT in our DFT code. rev-vdW-DF2 made the structures and vibrations, from starts that learned potentials proposed, and r²SCAN+rVV10, optB88-vdW and RPBE are single points on those structures. optB88-vdW is close kin to rev-vdW-DF2, so their agreement shows little. RPBE has no dispersion, so it binds large fragments too weakly, to the slab and to each other. A star marks what is adsorbed. Energies are electronic, with no zero-point energy unless they say so. PET-MAD ran with D3 dispersion. The slab is Ru100, with its lowest 50 atoms held, in a cell of 1.59 nm² by 25 Å, with a dipole correction. Its k-mesh is 2×2 shifted for structures and 3×3 shifted for energies, which are extrapolated from a Gaussian smearing of 0.2 eV. Each energy had a search for lower electronic states. rev-vdW-DF2's also tested for a magnet, and the other methods have spin only where it found one. In a bond or a structure the slab's atoms are marked (s) and the layer's (l), and z is from the slab's highest atom under the layer alone. Atoms count as bonded within 1.22 times the sum of their covalent radii plus 0.1 Å, and hollows of different stacking aren't told apart. Wavenumbers are with the slab held still, so by the reduced mass the stretch of a bond to one of its atoms is too low, by up to about half where that atom is much the lighter. The layer is held still too, so the stretch of a heavy atom's bond to one of its light atoms can be several times too low. The layer's copies are spectators, and whatever the equation names is added to them. Every structure has that same count, which stay whole on the slab but are arranged anew, and its energy is taken against the layer alone, as its own search arranged it, which needn't be the lowest way. What is added can squeeze the spectators into the rest of a small cell, which can cost more than on a wide face at this coverage. Only a metal atom that is added, bare or in a complex, may bond to spectators, and not if one of its ligands is their like. Any other bond to one counts as another species, and so as another step. Whether such a layer would form, or last at a process's temperature, isn't tested here.", "the_layer_alone_in_rev-vdW-DF2": {"copies_by_their_bonds": {"C to 1 Ru (×2); O to 1 Ru (×2)": 2, "C to 1 Ru (×3); O to 1 Ru; O to 2 Ru": 1, "C to 1 Ru; H to 1 Ru (×2); O to 1 Ru (×2)": 1}}, "known_errors": ["Against 9 binding energies of H, O and small molecules on Ru, Rh and Ir, derived from measurements, the mean absolute error was 0.33 eV (29% of the mean size) in rev-vdW-DF2, 0.49 (43%) in r²SCAN+rVV10, 0.33 (29%) in optB88-vdW and 0.29 (25%) in RPBE. In rev-vdW-DF2, all of them were too strong. RPBE's error is mostly that of NH₃ and two alkanes, which it binds too weakly or not at all. In rev-vdW-DF2, 7 differences between them of over 0.2 eV (0.61 on average) were 25% off, and 100% had the right sign. So rev-vdW-DF2 missed our pass mark (0.2 eV and 25%, with differences under 50% off and 85% right in sign). Trends between faces are barely tested. No measured case had a halogen, a precursor or a large ligand, or was on Mo or a compound.", "That check is of clean faces. Among spectators only two values were checked, water's binding among O on Ru and CO's barrier to burning among O on Rh (with 0.44 of a layer, against the measured 0.5), and the mean absolute error was 0.18 eV (20% of the mean size) in rev-vdW-DF2, 0.33 (37%) in r²SCAN+rVV10, 0.18 (21%) in optB88-vdW and 0.27 (30%) in RPBE. These are too few for a pass.", "A lower arrangement may exist. A fragment that is no step's reactant has seldom had such a start.", "Of 161 random states and tops on covered faces, a search twice as long from another seed found one lower by over 0.1 eV for 29 (18%), by 1.12 eV at most, and only a higher one for 25. It found one for 1 of the 2 that had none.", "In 14 random cases with no spin in the narrower cells, VASP's r²SCAN+rVV10 gave the saddles' heights over their two ends within 0.008 eV of this program's on average (1.0% of their mean size), and 0.04 eV at worst."], "search": "The learned potential PET-MAD relaxed 56 starts, and then 32 changes to the lowest. Another learned potential relaxed the lowest again. DFT relaxed 4 of the proposed structures.", "reaction": "H2O(g) → O* + H2(g)", "its_energy_eV": {"covered": {"rev-vdW-DF2": -0.57, "r²SCAN+rVV10": -0.54, "optB88-vdW": -0.69, "RPBE": -0.31, "range": "0.38 eV, 72% of their mean size (0.15 eV without RPBE)", "signs": "agree"}, "clean": {"rev-vdW-DF2": -0.63, "r²SCAN+rVV10": -0.72, "optB88-vdW": -0.68, "RPBE": -0.18}}, "rise_from_the_clean_face_eV": {"rev-vdW-DF2": 0.07, "r²SCAN+rVV10": 0.18, "optB88-vdW": -0.01, "RPBE": -0.13, "range": "0.31 eV, of values near zero (0.19 eV without RPBE)", "signs": "differ, but only by RPBE's"}, "in_rev-vdW-DF2": {"bonded": "O to 3 Ru", "bonded_on_the_clean_face": "O to 3 Ru", "bonds_to_the_slab_Å": {"O1–Ru(s)": [2.0, 2.02, 2.02]}, "bader_charge_e": -0.89, "work_function_eV": {"the_layer_alone": 3.63, "with_it": 3.61}, "wavenumbers_cm-1": "359 375 463", "to_the_nearest_spectators_Å": ["O1–H(l) 2.55", "O1–C(l) 3.11", "O1–O(l) 3.60"], "structure_Å": "O1 0.00 0.00 1.11; Ru(s) -1.39 -0.81 -0.12; Ru(s) 1.35 -0.79 -0.14; Ru(s) -0.04 1.63 -0.08; H(l) -1.10 -1.14 3.11; C(l) 1.88 -0.33 3.56; O(l) 1.06 -3.40 1.62"}, "notes": ["Some of the clean face's values are from a cell of another width."], "run_times": ["a search for a fragment's layers with the learned potential PET-MAD (226 atoms): 8,138 s on 16 vCPUs (AMD EPYC).", "anneals by molecular dynamics, and relaxations with a learned potential, and not DFT (156 atoms): 108 s on one shared H100.", "relaxations with a learned potential, and not DFT, 2 runs (156 to 157 atoms): 3 s each on one shared H100.", "rev-vdW-DF2 relaxation of a slab in our DFT code, 8 runs (156 to 157 atoms): 301 to 1,219 s each on 16 vCPUs (AMD EPYC).", "a run of our DFT code that needed more memory (156 atoms): 382 s on 16 vCPUs (AMD EPYC).", "rev-vdW-DF2 single point on a slab in our DFT code, with a search for lower electronic states (156 atoms): 546 s on 32 vCPUs (AMD EPYC).", "a search for a fragment's poses with the learned potential PET-MAD (101 atoms): 40 s on 16 vCPUs (AMD EPYC).", "a search for a fragment's poses among spectators with the learned potential PET-MAD (157 atoms): 587 s on 16 vCPUs (AMD EPYC).", "rev-vdW-DF2 single point on a slab in our DFT code, with a search for lower electronic states, 3 runs (156 to 157 atoms): 96 to 1,119 s each on 16 vCPUs (AMD EPYC).", "r²SCAN+rVV10 single point on a slab in our DFT code, with a search for lower electronic states, 2 runs (156 to 157 atoms): 369 to 575 s each on 16 vCPUs (AMD EPYC).", "optB88-vdW single point on a slab in our DFT code, with a search for lower electronic states, 2 runs (156 to 157 atoms): 157 to 174 s each on 16 vCPUs (AMD EPYC).", "RPBE single point on a slab in our DFT code, with a search for lower electronic states, 2 runs (156 to 157 atoms): 111 to 143 s each on 16 vCPUs (AMD EPYC).", "rev-vdW-DF2 force constants of an adsorbate by finite differences in our DFT code (157 atoms): 919 s on 16 vCPUs (Intel Xeon)."]}